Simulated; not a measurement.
{"series": "Core levels after a step on several surfaces: first HfCp(NMe₂)₃ binds at X–H and loses NMe₂ as HNMe₂; and in this step O₃ enters a C–H bond of the grafted group's NMe₂", "what_changes": "the surface", "about": "These values are gathered from the members' own records, and the series may have further members that aren't given here. A pair of members is compared in the methods that have both. The methods disagree on it if two put it in opposite orders, each by more than any stated margin, and it's otherwise too close to tell if one is within that margin. Signs are counted likewise. A percentage is null where the mean size is within the margin. Agreement between methods doesn't show that they're right.", "quantities": [{"quantity": "Hf 4f7/2 binding energy from the clean face's vacuum level, in eV", "methods_and_checks": ["Plane-wave PAW DFT in VASP 6.6.1, as the difference of total energies with and without a core hole, corrected on a surface for the hole's periodic images. Each functional takes the same structure, which r²SCAN+rVV10 in our DFT code relaxed, mostly from a learned potential's proposal. Each element's binding energies are tied to one measured line, so the functionals' agreement on their size shows little, and it's their changes between members that test them. The runs have a frozen core, and on our test molecules r²SCAN's 2p shifts of Al, Si, P and S were on average 6 to 7% larger than all-electron PySCF's, by up to 0.6 eV, and some metals' were off by as large a share or more. A small shift whose initial- and final-state parts nearly cancel can be off by a larger one. A member with unlike atoms of an element gives the sort that its note names. Unless the quantity names an element, that atom can be of another element from one member to the next, as the one that binds comes first. Outside metals each face has its own zero, its vacuum level, so a change of binding energy between faces includes that of their potentials, and spectra wouldn't show it as it stands. Members can differ in their site and coverage, and their own records have the known errors."], "members": [{"member": "hydroxylated monoclinic HfO₂(-111), with 2.3 terminal OH and 2.3 bridging OH per nm²", "note": "4f7/2 of Hf in C9H17HfN2O3, bonded to 2 N and 5 C, and to 2 O of the surface; its sort is unchecked against measurements", "r²SCAN": 21.21, "HSE06": 21.16, "PBEsol": 20.89}, {"member": "α-cristobalite SiO₂(101) with 4.9 single silanols per nm²", "note": "4f7/2 of Hf in C9H17HfN2O3, bonded to 2 N and 5 C, and to O of the surface; its sort is unchecked against measurements", "r²SCAN": 21.63, "HSE06": 21.59, "PBEsol": 21.32}], "agreement": {"margin": 0.1, "all methods": {"on_each_member's_sign": {"agree": 2, "disagree": 0}, "on_each_pair's_order": {"agree": 1, "disagree": 0}}, "HSE06 against r²SCAN": {"on_each_member's_sign": {"agree": 2, "disagree": 0}, "on_each_pair's_order": {"agree": 1, "disagree": 0}, "mean_difference": -0.045, "mean_absolute_difference_as_percent_of_the_mean_size": 0.2, "mean_absolute_difference_in_changes_between_members_as_percent_of_their_mean_size": 2.4}, "PBEsol against r²SCAN": {"on_each_member's_sign": {"agree": 2, "disagree": 0}, "on_each_pair's_order": {"agree": 1, "disagree": 0}, "mean_difference": -0.315, "mean_absolute_difference_as_percent_of_the_mean_size": 1.5, "mean_absolute_difference_in_changes_between_members_as_percent_of_their_mean_size": 2.4}}}, {"quantity": "O 1s binding energy from the clean face's vacuum level, in eV", "methods_and_checks": ["Plane-wave PAW DFT in VASP 6.6.1, as the difference of total energies with and without a core hole, corrected on a surface for the hole's periodic images. Each functional takes the same structure, which r²SCAN+rVV10 in our DFT code relaxed, mostly from a learned potential's proposal. Each element's binding energies are tied to one measured line, so the functionals' agreement on their size shows little, and it's their changes between members that test them. The runs have a frozen core, and on our test molecules r²SCAN's 2p shifts of Al, Si, P and S were on average 6 to 7% larger than all-electron PySCF's, by up to 0.6 eV, and some metals' were off by as large a share or more. A small shift whose initial- and final-state parts nearly cancel can be off by a larger one. A member with unlike atoms of an element gives the sort that its note names. Unless the quantity names an element, that atom can be of another element from one member to the next, as the one that binds comes first. Outside metals each face has its own zero, its vacuum level, so a change of binding energy between faces includes that of their potentials, and spectra wouldn't show it as it stands. Members can differ in their site and coverage, and their own records have the known errors."], "members": [{"member": "hydroxylated monoclinic HfO₂(-111), with 2.3 terminal OH and 2.3 bridging OH per nm²", "note": "1s of O in C9H17HfN2O3, bonded to H and O, and to Hf of the surface; its own record has a doubt; its sort is unchecked against measurements. Its energy was slow to settle, probably as electrons drifted into a level that the hole pulls down, so every functional's value may include some or all of that transfer.", "r²SCAN": 538.12, "HSE06": 538.31, "PBEsol": 538.04}, {"member": "α-cristobalite SiO₂(101) with 4.9 single silanols per nm²", "note": "1s of O in C9H17HfN2O3, bonded to 2 O; its own record has a doubt; its sort is unchecked against measurements. Its energy was slow to settle, probably as electrons drifted into a level that the hole pulls down, so every functional's value may include some or all of that transfer.", "r²SCAN": 540.7, "HSE06": 540.86, "PBEsol": 540.76}], "agreement": {"margin": 0.1, "all methods": {"on_each_member's_sign": {"agree": 2, "disagree": 0}, "on_each_pair's_order": {"agree": 1, "disagree": 0}}, "HSE06 against r²SCAN": {"on_each_member's_sign": {"agree": 2, "disagree": 0}, "on_each_pair's_order": {"agree": 1, "disagree": 0}, "mean_difference": 0.175, "mean_absolute_difference_as_percent_of_the_mean_size": 0.0, "mean_absolute_difference_in_changes_between_members_as_percent_of_their_mean_size": 1.2}, "PBEsol against r²SCAN": {"on_each_member's_sign": {"agree": 2, "disagree": 0}, "on_each_pair's_order": {"agree": 1, "disagree": 0}, "mean_difference": -0.01, "mean_absolute_difference_as_percent_of_the_mean_size": 0.0, "mean_absolute_difference_in_changes_between_members_as_percent_of_their_mean_size": 5.4}}}, {"quantity": "N 1s binding energy from the clean face's vacuum level, in eV", "methods_and_checks": ["Plane-wave PAW DFT in VASP 6.6.1, as the difference of total energies with and without a core hole, corrected on a surface for the hole's periodic images. Each functional takes the same structure, which r²SCAN+rVV10 in our DFT code relaxed, mostly from a learned potential's proposal. Each element's binding energies are tied to one measured line, so the functionals' agreement on their size shows little, and it's their changes between members that test them. The runs have a frozen core, and on our test molecules r²SCAN's 2p shifts of Al, Si, P and S were on average 6 to 7% larger than all-electron PySCF's, by up to 0.6 eV, and some metals' were off by as large a share or more. A small shift whose initial- and final-state parts nearly cancel can be off by a larger one. A member with unlike atoms of an element gives the sort that its note names. Unless the quantity names an element, that atom can be of another element from one member to the next, as the one that binds comes first. Outside metals each face has its own zero, its vacuum level, so a change of binding energy between faces includes that of their potentials, and spectra wouldn't show it as it stands. Members can differ in their site and coverage, and their own records have the known errors."], "members": [{"member": "hydroxylated monoclinic HfO₂(-111), with 2.3 terminal OH and 2.3 bridging OH per nm²", "note": "1s of N in C9H17HfN2O3, bonded to 2 C and Hf, and to Hf of the surface; its sort is unchecked against measurements", "r²SCAN": 403.18, "HSE06": 403.27, "PBEsol": 403.33}, {"member": "α-cristobalite SiO₂(101) with 4.9 single silanols per nm²", "note": "1s of N in C9H17HfN2O3, bonded to 2 C and Hf; its sort is unchecked against measurements", "r²SCAN": 403.66, "HSE06": 403.72, "PBEsol": 403.83}], "agreement": {"margin": 0.1, "all methods": {"on_each_member's_sign": {"agree": 2, "disagree": 0}, "on_each_pair's_order": {"agree": 1, "disagree": 0}}, "HSE06 against r²SCAN": {"on_each_member's_sign": {"agree": 2, "disagree": 0}, "on_each_pair's_order": {"agree": 1, "disagree": 0}, "mean_difference": 0.075, "mean_absolute_difference_as_percent_of_the_mean_size": 0.0, "mean_absolute_difference_in_changes_between_members_as_percent_of_their_mean_size": 6.2}, "PBEsol against r²SCAN": {"on_each_member's_sign": {"agree": 2, "disagree": 0}, "on_each_pair's_order": {"agree": 1, "disagree": 0}, "mean_difference": 0.16, "mean_absolute_difference_as_percent_of_the_mean_size": 0.0, "mean_absolute_difference_in_changes_between_members_as_percent_of_their_mean_size": 4.2}}}, {"quantity": "C 1s binding energy from the clean face's vacuum level, in eV", "methods_and_checks": ["Plane-wave PAW DFT in VASP 6.6.1, as the difference of total energies with and without a core hole, corrected on a surface for the hole's periodic images. Each functional takes the same structure, which r²SCAN+rVV10 in our DFT code relaxed, mostly from a learned potential's proposal. Each element's binding energies are tied to one measured line, so the functionals' agreement on their size shows little, and it's their changes between members that test them. The runs have a frozen core, and on our test molecules r²SCAN's 2p shifts of Al, Si, P and S were on average 6 to 7% larger than all-electron PySCF's, by up to 0.6 eV, and some metals' were off by as large a share or more. A small shift whose initial- and final-state parts nearly cancel can be off by a larger one. A member with unlike atoms of an element gives the sort that its note names. Unless the quantity names an element, that atom can be of another element from one member to the next, as the one that binds comes first. Outside metals each face has its own zero, its vacuum level, so a change of binding energy between faces includes that of their potentials, and spectra wouldn't show it as it stands. Members can differ in their site and coverage, and their own records have the known errors."], "members": [{"member": "hydroxylated monoclinic HfO₂(-111), with 2.3 terminal OH and 2.3 bridging OH per nm²", "note": "1s of C in C9H17HfN2O3, bonded to 3 H and N; its sort is unchecked against measurements", "r²SCAN": 290.25, "HSE06": 290.29, "PBEsol": 290.19}, {"member": "α-cristobalite SiO₂(101) with 4.9 single silanols per nm²", "note": "1s of C in C9H17HfN2O3, bonded to 3 H and N; its sort is unchecked against measurements", "r²SCAN": 291.27, "HSE06": 291.3, "PBEsol": 291.21}], "agreement": {"margin": 0.1, "all methods": {"on_each_member's_sign": {"agree": 2, "disagree": 0}, "on_each_pair's_order": {"agree": 1, "disagree": 0}}, "HSE06 against r²SCAN": {"on_each_member's_sign": {"agree": 2, "disagree": 0}, "on_each_pair's_order": {"agree": 1, "disagree": 0}, "mean_difference": 0.035, "mean_absolute_difference_as_percent_of_the_mean_size": 0.0, "mean_absolute_difference_in_changes_between_members_as_percent_of_their_mean_size": 1.0}, "PBEsol against r²SCAN": {"on_each_member's_sign": {"agree": 2, "disagree": 0}, "on_each_pair's_order": {"agree": 1, "disagree": 0}, "mean_difference": -0.06, "mean_absolute_difference_as_percent_of_the_mean_size": 0.0, "mean_absolute_difference_in_changes_between_members_as_percent_of_their_mean_size": 0.0}}}, {"quantity": "shift from the substrate's own line, of a surface atom that the species has changed, in eV", "methods_and_checks": ["Plane-wave PAW DFT in VASP 6.6.1, as the difference of total energies with and without a core hole, corrected on a surface for the hole's periodic images. Each functional takes the same structure, which r²SCAN+rVV10 in our DFT code relaxed, mostly from a learned potential's proposal. Each element's binding energies are tied to one measured line, so the functionals' agreement on their size shows little, and it's their changes between members that test them. The runs have a frozen core, and on our test molecules r²SCAN's 2p shifts of Al, Si, P and S were on average 6 to 7% larger than all-electron PySCF's, by up to 0.6 eV, and some metals' were off by as large a share or more. A small shift whose initial- and final-state parts nearly cancel can be off by a larger one. A member with unlike atoms of an element gives the sort that its note names. Unless the quantity names an element, that atom can be of another element from one member to the next, as the one that binds comes first. Outside metals each face has its own zero, its vacuum level, so a change of binding energy between faces includes that of their potentials, and spectra wouldn't show it as it stands. Members can differ in their site and coverage, and their own records have the known errors."], "members": [{"member": "hydroxylated monoclinic HfO₂(-111), with 2.3 terminal OH and 2.3 bridging OH per nm²", "note": "4f7/2 of surface Hf bonded to 6 O, and to N of the species; its sort is unchecked against measurements", "r²SCAN": 0.02, "HSE06": 0.03, "PBEsol": 0.0}, {"member": "α-cristobalite SiO₂(101) with 4.9 single silanols per nm²", "note": "1s of surface O bonded to Si, and to Hf of the species; its sort is unchecked against measurements", "r²SCAN": -1.3, "HSE06": -1.31, "PBEsol": -1.24}], "agreement": {"margin": 0.1, "all methods": {"on_each_member's_sign": {"agree": 1, "disagree": 0, "too_close_to_tell": 1}, "on_each_pair's_order": {"agree": 1, "disagree": 0}}, "HSE06 against r²SCAN": {"on_each_member's_sign": {"agree": 1, "disagree": 0, "too_close_to_tell": 1}, "on_each_pair's_order": {"agree": 1, "disagree": 0}, "mean_difference": 0.0, "mean_absolute_difference_as_percent_of_the_mean_size": 1.5, "mean_absolute_difference_in_changes_between_members_as_percent_of_their_mean_size": 1.5}, "PBEsol against r²SCAN": {"on_each_member's_sign": {"agree": 1, "disagree": 0, "too_close_to_tell": 1}, "on_each_pair's_order": {"agree": 1, "disagree": 0}, "mean_difference": 0.02, "mean_absolute_difference_as_percent_of_the_mean_size": 6.1, "mean_absolute_difference_in_changes_between_members_as_percent_of_their_mean_size": 6.1}}}]}